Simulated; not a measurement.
{"formula": "AuAlSn", "space_group": "P4/nmm", "property": "optical response and colour of a metal", "method": {"name": "r²SCAN", "program": "dft", "known_error": "In our tests on 21 metals, its reflectance near 633 nm missed the measured one by 4 percentage points in the median, but by 19 to 28 in copper, TiN and AuAl₂, and in an earlier test by 38 in VN."}, "notes": ["The spectrum is that of independent particles, without local fields or spin–orbit coupling. The free electrons' damping isn't calculated, but taken as 0.1 eV. The transitions between bands are smeared by 0.1 eV, and their lifetimes, which would smooth peaks and dips, are left out.", "A reflectance is a flat surface's at normal incidence, and the colour is that of its mirror reflection in daylight. They and ε are means over polarisations. The film is free-standing and has that mean ε, and the sunlight is AM1.5G. The sphere is far smaller than the wavelength, and a value for a range is a mean over photon energy.", "r²SCAN puts the filled d bands of Au too high, so any transitions from them begin too low, in a true metal by some tenths of an eV.", "The lowest plasmon is taken as the first energy at which ε₁ rises through zero with an ε₂ under 2, or under 5 if that zero is sharp. The strongest peak of energy loss can lie far higher. Over 8 eV ε₁ often grazes zero, so the plasmon can be many eV wide, and another zero could have counted. Its energy hasn't been tested against measurement.", "The remaining notes are on the crystal's structure and ground state.", "r²SCAN puts grey tin, the reference for Sn, about 0.1 eV per atom too far below white tin, the metal (against the real difference in Mehl et al., arXiv:2010.07168). So a metal's formation energy can be about 0.1 eV too high for each Sn atom, as our fit to measured intermetallics also finds, with a wide scatter. That changes its energy above the hull only where elemental Sn is a competing phase."], "structure": {"origin_choice": 2, "cell": {"a": 4.513, "c": 6.317}, "sites": [["Au", "2c", 0.25, 0.25, 0.2065], ["Al", "2a", 0.75, 0.25, 0], ["Sn", "2b", 0.75, 0.25, 0.5]], "relaxed_in": "r²SCAN", "starting_structure": "a calculated one from the Alexandria database"}, "values": {"unscreened_plasma_energy_of_free_electrons_eV": 6.05, "least_unscreened_plasma_energy_over_polarisations_eV": 5.91, "polarisation_of_plasmon_and_onset": "none, as they are those of the mean ε", "lowest_plasmon_eV": 14.14, "interband_onset_eV": null, "reflectance_percent": {"450 nm": 70, "550 nm": 67, "633 nm": 64, "650 nm": 64}, "permittivity_at_633_nm": {"ε1": -0.9, "ε2": 33}, "interband_ε2": {"0.5 eV": 41, "0.75 eV": 38, "1 eV": 28, "1.25 eV": 28, "1.5 eV": 29, "2 eV": 33, "3 eV": 15, "5 eV": 4.6}, "plasmonic_quality_−ε1/ε2_at_633_nm": 0.03, "colour_CIELAB": {"L*": 85, "a*": -1, "b*": -3, "C*": 3}, "sunlight_absorbed_by_an_opaque_piece_percent": 33, "daylight_through_a_10_nm_film_percent": 12, "width_of_hyperbolic_range_eV": 0.0, "absorption_of_a_small_sphere_in_water_um2_per_um3": {"400 to 700 nm": 9.4, "700 to 1350 nm": 4.5}, "mean_interband_ε2_from_800_to_2500_nm": 32}, "ground_state": {"method": "r²SCAN", "program": "dft", "energy_above_hull_meV_per_atom": 56, "magnetic_order": "none"}, "notes_on_the_results": {"notes": ["The free electrons' plasma energy is 6.05 eV (6.1 across c and 5.9 along c). The mean ε₁ first rises through zero at 1.42 eV, but with an ε₂ of 28 that is too damped to count as a plasmon. The lowest zero that is sharp, or has little loss, is the plasmon at 14.14 eV.", "Up to 8 eV, the mean ε₂ of the transitions between bands has a local peak of 34 at 2.1 eV. It is already over 1 at 0.3 eV, the lowest energy that is looked at, so no onset is given. A clear window, in which it stays under 1 just above the plasmon, is looked for only where the plasmon lies under 5 eV.", "At 633 nm, by axis, ε is −9.7 + 31i across c and 17 + 38i along c. Depending on the polarisation, it reflects 66% across c and 60% along c, a contrast of 7 points by the unrounded values.", "Between 0.5 and 5 eV, a small sphere of it in water absorbs with its most prominent peak at 1.40 eV, where its cross-section for each volume is 5.7 μm² per μm³ and ε is 0.11 + 18i for the polarisation that absorbs most. By 5 eV that cross-section has risen further, to 97. The sphere's plasmon needs ε₁ near −3.5 and a small ε₂.", "From 1.58 eV to 2.22 eV, ε₁ is negative for one polarisation and positive for another. But to count as hyperbolic it has to be larger in size than ε₂ in both, and no such range is 0.05 eV wide. Within that stretch it comes nearest at 2.02 eV, where ε is −9.4 + 30i across c and 13 + 41i along c."]}, "run_times": {"this_property": ["r²SCAN single point with independent-particle optics (6 atoms, 490 k-points, 245-point k-mesh for the optics, 76 bands, k·p interpolation between the k-points): 32 s on 4 vCPUs (AMD EPYC)."]}}